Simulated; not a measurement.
{"formula": "CaRu2Zn2B", "space_group": "P4/mmm", "property": "relaxed structure and formation energy", "method": {"name": "r²SCAN", "program": "dft", "known_error": "On alloys and other crystals with few anions or none in our tests, it missed measured formation enthalpies by 0.05 eV per atom and volumes by 1.5% on average. Its competing phases and elements may have used any of our builds. Put on one zero, their energies agreed within 0.13 meV per atom in nine of ten, but about one magnetic run in fifty ended in another state."}, "notes": ["A learned potential took the relaxation's first steps, and DFT finished it. No distortion of lower symmetry was looked for, except any that an order of spins or orbitals brings, so the crystal may be unstable against one.", "The hull is built from a list of measured and predicted phases of these elements, in the same method. Most of those were relaxed by a learned potential and then loosely by DFT, which in a few left the potential's cell as it was.", "In our tests the cohesive energies of 22 transition metals missed by 0.4 eV per atom on average, and a compound carries its elements' errors in proportion.", "The states at the Fermi level are averaged over about 0.1 eV.", "Our list of phases has no other structure of this formula, so none was compared."], "caution": "Some of these results are doubtful; see the notes after them.", "values": {"formation_energy_eV_per_atom": -0.273, "energy_above_hull_meV_per_atom": 26, "cohesive_energy_eV_per_atom": 4.24, "band_gap_eV": 0.0, "states_at_fermi_level_per_eV_per_atom": 0.63, "unenhanced_sommerfeld_coefficient_mJ_per_K2_per_mol_of_atoms": 1.5, "density_g_per_cm3": 6.73, "volume_Å3_per_atom": 15.79, "magnetic_order": "ferromagnetic", "kind_of_order_is_decided_in_this_method": false, "net_moment_μB_per_formula_unit": 0.38, "dimensions_of_bonding": 3, "is_polar": false, "nearest_neighbours_Å": {"Ru–B": 2.09, "Zn–Zn": 2.52, "Ca–B": 2.7}, "neighbours": {"Ca": "2 B at 2.70 Å (180° apart), 8 Zn at 3.22 Å and 8 Ru at 3.42 Å", "Ru": "2 B at 2.09 Å (180° apart), 4 Zn at 2.54 Å, 4 Ru at 2.96 Å and 4 Ca at 3.42 Å", "Zn": "1 Zn at 2.52 Å, 4 Ru at 2.54 Å and 4 Ca at 3.22 Å [1 more Zn at 2.87 Å]", "B": "4 Ru at 2.09 Å and 2 Ca at 2.70 Å [BRu₄Ca₂ octahedron]"}, "lowest_mixture_of_other_formulas": [{"formula": "CaZn2", "space_group": "Imma", "share_of_atoms": 0.375, "formation_energy_eV_per_atom": -0.318, "structure_is_from": "the Materials Project"}, {"formula": "Ca2Ru7B8", "space_group": "P4_2/m", "share_of_atoms": 0.354, "formation_energy_eV_per_atom": -0.455, "structure_is_by_analogy": true}, {"formula": "Ru", "share_of_atoms": 0.16}, {"formula": "RuZn3", "space_group": "I4/mmm", "share_of_atoms": 0.111, "formation_energy_eV_per_atom": -0.175, "structure_is_from": "the Materials Project"}], "energy_above_that_mixture_meV_per_atom": 26}, "structure": {"cell": {"a": 4.189, "c": 5.397}, "sites": [["Ca", "1a", 0, 0, 0], ["Ru", "2e", 0, 0.5, 0.5], ["Zn", "2h", 0.5, 0.5, 0.2337], ["B", "1b", 0, 0, 0.5]], "relaxed_in": "r²SCAN", "before_relaxation": {"source": "a calculated one from the Alexandria database", "space_group": "P4/mmm", "cell": {"a": 4.211, "c": 5.479}, "sites": [["Ca", "1a", 0, 0, 0], ["Ru", "2e", 0, 0.5, 0.5], ["Zn", "2h", 0.5, 0.5, 0.2307], ["B", "1b", 0, 0, 0.5]]}}, "notes_on_the_results": {"notes": ["The formation energy is relative to fcc Ca, hcp Ru, hcp Zn and α-rhombohedral B.", "The magnetic order is undecided, since the lowest states are too close to rank with confidence. DFT often gives a metal weak moments that the real one lacks, so this one's may not be real."]}, "run_times": {"relaxation_and_ground_state": ["The learned potential PET-MAD, first guess at the structure, which DFT may not use (6 atoms): 15 s on 4 vCPUs (AMD EPYC).", "r²SCAN single point, 12 runs: from 5 s (6 atoms, 360 k-points, light settings) to 22 s (12 atoms, 200 k-points, spin-polarised, light settings) on 4 vCPUs, summing to 2.7 min.", "r²SCAN relaxation, 2 runs (6 atoms, 392 k-points, spin-polarised, 5 steps): 8 to 12 s each on 16 vCPUs (AMD EPYC).", "r²SCAN single point with band energies (6 atoms, 864 k-points, bands at 205 k-points, spin-polarised): 10 s on 16 vCPUs (AMD EPYC).", "Together these used 20 vCPU-minutes."]}}